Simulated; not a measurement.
{"step": "Mo(N(CH3)2)4* → Mo(CH3NCH2)(N(CH3)2)3* + H*", "covered_by": "Al*, 25 in the cell, or 14.3 a nm²", "face": "Mo(110)", "about": "Part of a network of reactions for the thermal atomic layer deposition of Mo on itself. The slab was cut from the crystal at rev-vdW-DF2's lattice (a = 3.149 Å), and is 6.7 Å thick, with its lowest 50% of atoms held. In rev-vdW-DF2's tests of this slab with Cl, CO and an adatom, a finer k-mesh than the energies' moved an energy of adsorption by up to 0.03 eV (1.5%), a wider cell (where the site was the same) by 0.02 eV (0.8%), and more held layers by 0.02 eV (0.9%), where the percentages are of those energies' mean size. ", "method": "Plane-wave PAW DFT in our DFT code. rev-vdW-DF2 made the structures and vibrations, from starts that learned potentials proposed, and r²SCAN+rVV10, optB88-vdW and RPBE are single points on those structures. optB88-vdW is close kin to rev-vdW-DF2, so their agreement shows little. RPBE has no dispersion, so it binds large fragments too weakly, to the slab and to each other. A star marks what is adsorbed. Energies are electronic, with no zero-point energy unless they say so. PET-MAD ran with D3 dispersion. The slab is Mo100, with its lowest 50 atoms held, in a cell of 1.75 nm² by 30 Å, with a dipole correction. Its k-mesh is 2×2 shifted for structures and 3×3 for energies, which are extrapolated from a Gaussian smearing of 0.2 eV. Each energy had a search for lower electronic states. rev-vdW-DF2's also tested for a magnet, and the other methods have spin only where it found one. In a bond or a structure the slab's atoms are marked (s) and the layer's (l), and z is from the slab's highest atom under the layer alone. Atoms count as bonded within 1.22 times the sum of their covalent radii plus 0.1 Å, and hollows of different stacking aren't told apart. Wavenumbers are with the slab held still, so by the reduced mass the stretch of a bond to one of its atoms is too low, by up to about half where that atom is much the lighter. The layer is held still too, so the stretch of a heavy atom's bond to one of its light atoms can be several times too low. The layer serves as the surface. Its atoms stay near their places in the lowest arrangement found in which all touch the slab, and none of the slab's moves by over about 1.8 Å. Each energy is taken against that layer alone. Whatever the equation names is added to the whole layer. Whether such a layer would form, or last at a process's temperature, isn't tested here. Each reactant and product is at its lowest found, in a cell of its own with the whole layer. But Mo(N(CH3)2)4* was sought by landing the free molecule, so a lower form may lie behind a barrier. A path may pass through such a form, and the values still count from the given one.", "the_layer_alone_in_rev-vdW-DF2": {"copies_by_their_bonds": {"Al to 3 Mo": 25}, "contacts_of_bonding_length_between_copies": {"Al–Al": 75}}, "search": "The learned potential PET-MAD began 18 scans and 40 guesses with the bonds half made, and refined the lowest. DFT tried 3 of its lowest paths, and a lower one may exist. Moves between sites are taken to be faster than the step.", "known_errors": ["Against 15 barriers of small molecules on Ru, Rh, Ir and NiAl, derived from measurements (three are those of functionals that match molecular beams, one of them RPBE), the mean absolute error was 0.41 eV (46% of the mean size) in rev-vdW-DF2, 0.50 (55%) in r²SCAN+rVV10, 0.35 (39%) in optB88-vdW and 0.16 (18%) in RPBE. On average rev-vdW-DF2 put the 7 from the gas 0.56 eV (77%) too low, the 5 splittings on the surface 0.29 eV (31%) too low and the 3 recombinations 0.28 eV (22%) too high. In rev-vdW-DF2, 29 differences between them of over 0.2 eV (0.87 on average) were 58% off, and 86% had the right sign. So rev-vdW-DF2 missed our pass mark (0.2 eV and 25%, with differences under 50% off and 85% right in sign). RPBE met it. Trends between faces are barely tested. No measured case had a halogen, a precursor or a large ligand, or was on Mo or a silicide.", "In all 26 whole reactions that were checked against tabulated enthalpies (of metal halides, carbonyls and RuO₄), all four methods put the way from the gaseous precursor to the film too far uphill, by a mean 1.6 to 1.9 eV a molecule (47% to 57% of the mean size). Their spread doesn't show this error, and how it's shared among the steps is unknown.", "That check is of clean faces. Among spectators only two values were checked, water's binding among O on Ru and CO's barrier to burning among O on Rh (with 0.44 of a layer, against the measured 0.5), and the mean absolute error was 0.18 eV (20% of the mean size) in rev-vdW-DF2, 0.33 (37%) in r²SCAN+rVV10, 0.18 (21%) in optB88-vdW and 0.27 (30%) in RPBE. These are too few for a pass.", "A lower arrangement may exist. A fragment that is no step's reactant has seldom had such a start.", "Of 161 random states and tops on covered faces, a search twice as long from another seed found one lower by over 0.1 eV for 29 (18%), by 1.12 eV at most, and only a higher one for 25. It found one for 1 of the 2 that had none.", "In 14 random cases with no spin in the narrower cells, VASP's r²SCAN+rVV10 gave the saddles' heights over their two ends within 0.008 eV of this program's on average (1.0% of their mean size), and 0.04 eV at worst."], "outcome": "The top is a saddle that was converged on DFT's forces, with a negative curvature along its mode. DFT relaxations from its two sides gave the structures before and after it. Those could stop at 0.05 eV/Å, so either may be a shelf and no true minimum.", "top_above_the_reactants_eV": {"covered": {"rev-vdW-DF2": 0.89, "r²SCAN+rVV10": 0.94, "optB88-vdW": 0.89, "RPBE": 1.31, "range": "0.42 eV, 42% of their mean size (0.05 eV without RPBE)"}, "clean": {"rev-vdW-DF2": 0.39, "r²SCAN+rVV10": 0.44, "optB88-vdW": 0.45, "RPBE": 0.21}}, "top_above_the_free_molecule_eV": {"covered": {"rev-vdW-DF2": -0.13, "r²SCAN+rVV10": -0.16, "optB88-vdW": -0.25, "RPBE": 1.12, "range": "1.37 eV, 330% of their mean size (0.12 eV without RPBE)", "signs": "differ, but only by RPBE's"}, "clean": {"rev-vdW-DF2": -3.62, "r²SCAN+rVV10": -3.97, "optB88-vdW": -3.53, "RPBE": -0.26}}, "rise_of_the_top_from_the_clean_face_eV": {"rev-vdW-DF2": 3.49, "r²SCAN+rVV10": 3.81, "optB88-vdW": 3.27, "RPBE": 1.38, "range": "2.43 eV, 81% of their mean size (0.54 eV without RPBE)", "signs": "agree"}, "rates": {"about": "By transition-state theory, at kT/h over the highest in free energy of the top and the two sides, with no tunnelling, diffusion or count of equivalent paths. Where two fragments meet, a constant is per site, and is to be multiplied by both coverages. The adsorbate's atoms vibrate harmonically on a rigid slab, with imaginary modes and those under 50 cm⁻¹ raised to that, which understates the entropy of what is loosely bound. They leave out the layer's own vibrations and the entropy of its arrangements. The products apart have no energy here, so no rise to them is counted.", "°C": [200, 300, 400], "forward": {"rev-vdW-DF2_zero_point_change_to_the_top_eV": -0.16, "rev-vdW-DF2_prefactor_over_the_top_at_300_°C_per_s": "2.5e+12", "log10_rate_constant_per_s": {"rev-vdW-DF2": [4.6, 6.0, 7.0], "r²SCAN+rVV10": [4.1, 5.6, 6.6], "optB88-vdW": [4.6, 6.0, 7.0], "RPBE": [0.1, 2.3, 3.8], "range": [4.5, 3.7, 3.2], "range_without_RPBE": [0.5, 0.4, 0.4]}}, "from_the_gas": {"about": "Of an ideal gas that is trapped at every collision, and then either leaves or takes this step, on 15 sites a nm².", "collisions_per_site_and_s_at_10_Pa": [4900.0, 4400.0, 4100.0], "log10_chance_per_collision": {"rev-vdW-DF2": [-3.0, -3.2, -3.4], "r²SCAN+rVV10": [-2.7, -3.0, -3.1], "optB88-vdW": [-1.7, -2.2, -2.4], "RPBE": [-16.3, -14.2, -12.7], "range": [14.6, 12.0, 10.3], "range_without_RPBE": [1.3, 1.0, 1.0]}}}, "in_rev-vdW-DF2": {"apart": {"Mo(N(CH3)2)4*": "no bond to the slab"}, "along_the_path": {"before": {"eV_against_the_top_on_the_structures_mesh": -0.62, "parting_C34–H35_Å": 1.12, "bonded": "no bond to the slab"}, "top": {"eV_against_the_top_on_the_structures_mesh": 0.0, "parting_C34–H35_Å": 1.95, "bonded": "H to 1 Al"}, "after": {"eV_against_the_top_on_the_structures_mesh": -0.8, "parting_C34–H35_Å": 3.11, "bonded": "C to 1 Al; H to 2 Al"}}, "at_the_top": {"bonds_to_the_slab_Å": {"H35–Al(l)": [1.66]}, "own_bonds_Å": {"Mo1–N6": 1.91, "C2–N6": 1.46, "N6–C7": 1.46, "Mo1–N15": 1.92, "C11–N15": 1.46, "N15–C16": 1.46, "Mo1–N24": 1.95, "C20–N24": 1.46, "N24–C25": 1.46, "Mo1–N33": 2.02, "C29–N33": 1.47, "N33–C34": 1.32}, "bader_charge_e": -0.06, "bader_charges_e": {"Mo1": 1.83, "C2": 0.32, "N6": -1.04, "C7": 0.3, "C11": 0.32, "N15": -1.07, "C16": 0.32, "C20": 0.34, "N24": -1.04, "C25": 0.32, "C29": 0.29, "N33": -1.19, "C34": 0.53}, "work_function_eV": {"the_layer_alone": 4.58, "with_it": 2.85}, "wavenumbers_cm-1": "112i 22 29 38 40 51 54 61 79 85 94 97 102 112 129 145 157 182 185 198 208 209 216 221 235 260 269 284 300 312 329 341 342 356 392 510 549 560 569 586 706 805 920 925 928 935 1010 1018 1019 1044 1046 1054 1059 1073 1088 1094 1102 1122 1134 1146 1213 1221 1227 1230 1348 1375 1378 1381 1385 1398 1401 1402 1407 1408 1417 1419 1423 1426 1428 1431 1434 1437 1438 1444 1447 1453 1459 1522 2862 2867 2868 2869 2876 2895 2895 2908 2914 2918 2920 2925 2942 2975 2997 3000 3001 3014 3017 3021 3027 3031 3139", "structure_Å": "Mo1 0.00 0.00 6.89; C2 -0.24 2.84 7.76; H3 0.45 2.44 8.51; H4 -1.11 3.29 8.27; H5 0.27 3.64 7.19; N6 -0.68 1.78 6.85; C7 -1.63 2.26 5.85; H8 -1.20 3.10 5.27; H9 -1.88 1.47 5.13; H10 -2.56 2.62 6.34; C11 -0.81 -2.77 6.15; H12 -1.32 -3.40 6.90; H13 -1.07 -3.14 5.14; H14 0.28 -2.90 6.26; N15 -1.20 -1.37 6.28; C16 -2.64 -1.19 6.17; H17 -3.18 -1.85 6.88; H18 -2.93 -0.15 6.37; H19 -2.98 -1.45 5.15; C20 1.34 -1.02 9.44; H21 1.67 -0.49 10.36; H22 2.21 -1.09 8.77; H23 1.04 -2.04 9.74; N24 0.26 -0.30 8.80; C25 -0.87 -0.11 9.71; H26 -0.56 0.46 10.61; H27 -1.68 0.44 9.22; H28 -1.28 -1.08 10.06; C29 2.57 -1.16 6.02; H30 3.62 -1.05 6.34; H31 2.55 -1.51 4.98; H32 2.10 -1.92 6.66; N33 1.87 0.12 6.14; C34 2.51 1.18 5.68; H35 2.28 1.22 3.74; H36 3.58 1.13 5.48; H37 2.02 2.16 5.70; Al(l) 2.75 0.93 2.18"}}, "notes": ["Mo(N(CH3)2)4* is bound differently on the clean face (Mo to 4 Mo; N to 1 Mo (×3)), so the two faces' values are of unlike states.", "Mo(N(CH3)2)4* is taken as it lands from the gas, with no full bond from its Mo to the slab. A form with one may be much lower, and may be the one in which it lands on another face.", "The two faces' tops are bound in unlike ways, so their difference includes a change of path."], "doubts": ["Some of these results are doubtful; see the notes after them."], "notes_on_the_results": {"doubts": ["In rev-vdW-DF2 1 of 4 starts of Mo(N(CH3)2)4* on the clean face didn't stay as they were. The lowest of those became Mo(N(CH3)2)3* + N(CH3)2*, 0.15 eV above the given state, which may be short-lived."]}, "run_times": ["a search for a fragment's layers with the learned potential PET-MAD (129 atoms): 884 s on 16 vCPUs (AMD EPYC).", "anneals by molecular dynamics, and relaxations with a learned potential, and not DFT (125 atoms): 42 s on one shared H100.", "relaxations with a learned potential, and not DFT (125 atoms): 1 s on one shared H100.", "rev-vdW-DF2 relaxation of a slab in our DFT code (125 atoms): 83 s on 16 vCPUs (AMD EPYC).", "rev-vdW-DF2 single point on a slab in our DFT code, with a search for lower electronic states, 2 runs (125 atoms): 73 to 883 s each on 16 vCPUs (AMD EPYC, Intel Xeon).", "a search for a fragment's poses with the learned potential PET-MAD (162 atoms): 1,512 s on 16 vCPUs (AMD EPYC).", "a search for a step's saddles with the learned potential PET-MAD (162 atoms): 4,188 s on 16 vCPUs (AMD EPYC).", "rev-vdW-DF2 search for a saddle and its ends in our DFT code, with the learned potential PET-MAD choosing the steps (162 atoms): 19,128 s on 16 vCPUs (AMD EPYC).", "a run of our DFT code that needed more memory, 2 runs (125 to 162 atoms): 418 to 551 s each on 16 vCPUs (Intel Xeon).", "rev-vdW-DF2 single point on a slab in our DFT code, with a search for lower electronic states, 2 runs (125 to 162 atoms): 373 to 417 s each on 32 vCPUs (AMD EPYC).", "r²SCAN+rVV10 single point on a slab in our DFT code, with a search for lower electronic states, 2 runs (125 to 162 atoms): 410 to 1,778 s each on 16 vCPUs (AMD EPYC, Intel Xeon).", "optB88-vdW single point on a slab in our DFT code, with a search for lower electronic states, 2 runs (125 to 162 atoms): 104 to 231 s each on 16 vCPUs (AMD EPYC, Intel Xeon).", "RPBE single point on a slab in our DFT code, with a search for lower electronic states, 2 runs (125 to 162 atoms): 164 to 240 s each on 16 vCPUs (Intel Xeon).", "rev-vdW-DF2 force constants of an adsorbate by finite differences in our DFT code, 7 runs (162 atoms): 1,557 to 2,365 s each on 16 vCPUs (AMD EPYC, Intel Xeon)."]}